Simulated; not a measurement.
{"formula": "Ca2CuFeO3Se", "space_group": "P4/nmm", "property": "shifts of the vibrations at Γ with pressure", "method": {"name": "harmonic modes at Γ, from force constants by displacements in r²SCAN, in cells with 2% less and more volume, with the shape and atoms relaxed, in the same magnetic order", "program": "The DFT code, with our own scripts for the modes and their slopes", "known_error": "We haven't tested a magnet's slopes against measurement, but in 14 insulators without moments, half of 62 measured slopes, all under 10 cm⁻¹ per GPa, were met within 0.4."}, "notes": ["A Grüneisen parameter is −d ln ν/d ln V, and a slope is that times the frequency over the bulk modulus, both at zero pressure and 0 K.", "Under 50 cm⁻¹ neither a Grüneisen parameter nor a slope counts as a value, since a small error in the forces can change them much.", "In our tests, two codes' Grüneisen parameters differed by up to 0.15 for lines above 170 cm⁻¹, and mostly by up to 0.4 for those from 90 to 150, and none under 90 was compared. For a line near 90 cm⁻¹ that pressure softens fast, they were −5.9 and −4.4.", "Polar modes are taken at their transverse frequencies.", "The magnetic order lowers the symmetry, and so splits some lines. Their means are given.", "The remaining notes are on the crystal's structure and ground state.", "r²SCAN can choose the wrong magnetic order, or give one to a crystal that really has none."], "caution": "Some of these results are doubtful; see the notes after them.", "structure": {"origin_choice": 2, "cell": {"a": 3.835, "c": 15.341}, "sites": [["Ca", "2c", 0.25, 0.25, 0.199], ["Ca", "2c", 0.25, 0.25, 0.4158], ["Cu", "2a", 0.75, 0.25, 0], ["Fe", "2c", 0.25, 0.25, 0.6836], ["O", "2c", 0.25, 0.25, 0.5608], ["O", "4f", 0.75, 0.25, 0.2947], ["Se", "2c", 0.25, 0.25, 0.896]], "relaxed_in": "r²SCAN", "starting_structure": "a calculated one from the Open Quantum Materials Database"}, "values": {"highest_mode_slope_cm-1_per_GPa": 4.8, "highest_mode_gruneisen_parameter": 0.72, "least_gruneisen_parameter_of_modes_from_50_cm-1": 0.56, "modes": [{"frequency_cm-1": 29, "symmetry": "Eu", "allowed_in": "infrared", "gruneisen_parameter": null, "slope_cm-1_per_GPa": null, "kinetic_energy_and_motion": "Ca 64%, O 32%"}, {"frequency_cm-1": 56, "symmetry": "Eg", "allowed_in": "Raman", "gruneisen_parameter": 4.7, "slope_cm-1_per_GPa": 2.6, "kinetic_energy_and_motion": "Ca 56%, Fe 15%"}, {"frequency_cm-1": 60, "symmetry": "Eu", "allowed_in": "infrared", "gruneisen_parameter": 4.0, "slope_cm-1_per_GPa": 2.4, "kinetic_energy_and_motion": "Cu 52%, O 24%"}, {"frequency_cm-1": 71, "symmetry": "Eg", "allowed_in": "Raman", "gruneisen_parameter": 6.1, "slope_cm-1_per_GPa": 4.2, "kinetic_energy_and_motion": "Ca 39%, Se 24%, Cu 22%"}, {"frequency_cm-1": 87, "symmetry": "A2u", "allowed_in": "infrared", "gruneisen_parameter": 2.4, "slope_cm-1_per_GPa": 2.0, "kinetic_energy_and_motion": "Cu 35%, Se 20%, Ca 20%"}, {"frequency_cm-1": 101, "symmetry": "B1g", "allowed_in": "Raman", "gruneisen_parameter": 3.3, "slope_cm-1_per_GPa": 3.2, "kinetic_energy_and_motion": "Cu 100%"}, {"frequency_cm-1": 101, "symmetry": "Eg", "allowed_in": "Raman", "gruneisen_parameter": 3.5, "slope_cm-1_per_GPa": 3.5, "kinetic_energy_and_motion": "Cu 32%, O 26%, Fe 19%"}, {"frequency_cm-1": 118, "symmetry": "Eu", "allowed_in": "infrared", "gruneisen_parameter": 2.9, "slope_cm-1_per_GPa": 3.4, "kinetic_energy_and_motion": "Se 57%, Cu 25%"}, {"frequency_cm-1": 136, "symmetry": "A1g", "allowed_in": "Raman", "gruneisen_parameter": 1.4, "slope_cm-1_per_GPa": 1.9, "kinetic_energy_and_motion": "Fe 35%, Ca 23%, O 23%"}, {"frequency_cm-1": 162, "symmetry": "Eg", "allowed_in": "Raman", "gruneisen_parameter": 2.5, "slope_cm-1_per_GPa": 4.0, "kinetic_energy_and_motion": "Se 47%, Cu 37%"}, {"frequency_cm-1": 163, "symmetry": "Eu", "allowed_in": "infrared", "gruneisen_parameter": 1.8, "slope_cm-1_per_GPa": 2.9, "kinetic_energy_and_motion": "Ca 56%, O 31%"}, {"frequency_cm-1": 166, "symmetry": "A2u", "allowed_in": "infrared", "gruneisen_parameter": 2.5, "slope_cm-1_per_GPa": 4.1, "kinetic_energy_and_motion": "Se 48%, Cu 43%"}, {"frequency_cm-1": 187, "symmetry": "A1g", "allowed_in": "Raman", "gruneisen_parameter": 1.6, "slope_cm-1_per_GPa": 2.9, "kinetic_energy_and_motion": "Se 70%, Fe 23%"}, {"frequency_cm-1": 196, "symmetry": "Eg", "allowed_in": "Raman", "gruneisen_parameter": 1.87, "slope_cm-1_per_GPa": 3.6, "kinetic_energy_and_motion": "Ca 57%, O 19%"}, {"frequency_cm-1": 223, "symmetry": "Eu", "allowed_in": "infrared", "gruneisen_parameter": 1.27, "slope_cm-1_per_GPa": 2.8, "kinetic_energy_and_motion": "Ca 41%, Fe 32%, O 26%"}, {"frequency_cm-1": 228, "symmetry": "A1g", "allowed_in": "Raman", "gruneisen_parameter": 1.05, "slope_cm-1_per_GPa": 2.3, "kinetic_energy_and_motion": "Ca 73%"}, {"frequency_cm-1": 235, "symmetry": "A2u", "allowed_in": "infrared", "gruneisen_parameter": 1.52, "slope_cm-1_per_GPa": 3.5, "kinetic_energy_and_motion": "Ca 66%, Fe 25%"}, {"frequency_cm-1": 239, "symmetry": "B2u", "allowed_in": "neither Raman nor infrared", "gruneisen_parameter": 1.26, "slope_cm-1_per_GPa": 3.0, "kinetic_energy_and_motion": "O 100%"}, {"frequency_cm-1": 240, "symmetry": "B1g", "allowed_in": "Raman", "gruneisen_parameter": 1.28, "slope_cm-1_per_GPa": 3.0, "kinetic_energy_and_motion": "O 100%"}, {"frequency_cm-1": 251, "symmetry": "Eg", "allowed_in": "Raman", "gruneisen_parameter": 0.62, "slope_cm-1_per_GPa": 1.5, "kinetic_energy_and_motion": "O 64%, Ca 24%"}, {"frequency_cm-1": 258, "symmetry": "A2u", "allowed_in": "infrared", "gruneisen_parameter": 1.17, "slope_cm-1_per_GPa": 3.0, "kinetic_energy_and_motion": "Ca 70%, O 16%"}, {"frequency_cm-1": 298, "symmetry": "Eu", "allowed_in": "infrared", "gruneisen_parameter": 1.46, "slope_cm-1_per_GPa": 4.2, "kinetic_energy_and_motion": "O 69%, Fe 27%"}, {"frequency_cm-1": 299, "symmetry": "Eg", "allowed_in": "Raman", "gruneisen_parameter": 1.4, "slope_cm-1_per_GPa": 4.1, "kinetic_energy_and_motion": "O 67%, Fe 28%"}, {"frequency_cm-1": 301, "symmetry": "A1g", "allowed_in": "Raman", "gruneisen_parameter": 1.27, "slope_cm-1_per_GPa": 3.7, "kinetic_energy_and_motion": "Ca 91%"}, {"frequency_cm-1": 393, "symmetry": "A2u", "allowed_in": "infrared", "gruneisen_parameter": 0.56, "slope_cm-1_per_GPa": 2.2, "kinetic_energy_and_motion": "O 63%, Fe 30%"}, {"frequency_cm-1": 459, "symmetry": "A1g", "allowed_in": "Raman", "gruneisen_parameter": 0.73, "slope_cm-1_per_GPa": 3.3, "kinetic_energy_and_motion": "O 79%"}, {"frequency_cm-1": 599, "symmetry": "Eu", "allowed_in": "infrared", "gruneisen_parameter": 1.66, "slope_cm-1_per_GPa": 9.7, "kinetic_energy_and_motion": "O 94%; stretches Fe–O"}, {"frequency_cm-1": 599, "symmetry": "Eg", "allowed_in": "Raman", "gruneisen_parameter": 1.66, "slope_cm-1_per_GPa": 9.7, "kinetic_energy_and_motion": "O 94%; stretches Fe–O"}, {"frequency_cm-1": 674, "symmetry": "A2u", "allowed_in": "infrared", "gruneisen_parameter": 0.84, "slope_cm-1_per_GPa": 5.5, "kinetic_energy_and_motion": "O 88%; stretches Fe–O"}, {"frequency_cm-1": 678, "symmetry": "A1g", "allowed_in": "Raman", "gruneisen_parameter": 0.72, "slope_cm-1_per_GPa": 4.8, "kinetic_energy_and_motion": "O 88%; stretches Fe–O"}], "bulk_modulus_GPa": 102, "percent_change_of_axes_for_1_percent_of_volume": {"a": 0.27, "c": 0.46}}, "ground_state": {"method": "r²SCAN", "program": "dft", "energy_above_hull_meV_per_atom": 11, "magnetic_order": "antiferromagnetic"}, "notes_on_the_results": {"notes": ["Those differ slightly, which adds to the error of any difference between the runs, and can by itself fail a check.", "The line at 29 cm⁻¹ would turn imaginary within the range of volume, so its slope holds only close to the relaxed crystal.", "Its harmonic spectrum, by frozen waves, has a mode of 106i cm⁻¹ at M, so the crystal may distort at 0 K, and all of this is for the undistorted structure.", "The remaining notes are on the crystal's structure and ground state.", "Without a U, the gap in r²SCAN of a compound with moments on an open d shell can be several times too narrow."]}, "run_times": {"this_property": ["r²SCAN relaxation in a fixed cell, 6 runs (32 atoms, 100 k-points, spin-polarised): from 44 s (2 steps) to 92 s (6 steps) on 16 vCPUs (AMD EPYC), summing to 7.0 min.", "r²SCAN finite-difference Γ-point phonons with their ground state (32 atoms, 100 k-points, spin-polarised): 36 min on 16 vCPUs (AMD EPYC).", "r²SCAN finite-difference Γ-point phonons with their ground state, 3 runs (32 atoms, 324 k-points, spin-polarised): 4.1 to 5.7 h each on 16 vCPUs (AMD EPYC), summing to 15 h.", "Together these used 249 vCPU-hours."]}}